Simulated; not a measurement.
{"formula": "Mg4Pd5Ga", "space_group": "P4/mmm", "property": "Bader charges", "method": {"name": "r²SCAN, with Bader's analysis of the density", "program": "our DFT code", "known_error": "In our tests on over 100 crystals, our DFT code's and VASP's mean charges of an element differed by 0.01 e in the median, and by about 0.3 e at most, in perchlorates, where our DFT code's match a calculation with all the electrons."}, "notes": ["Sites are numbered by element in the order of the structure's list, and are given only where an element's atoms differ by 0.05 e or more.", "A Bader charge is not an oxidation state: in a salt it's usually smaller, and in an alloy it also counts how the atoms share the space.", "Our own script averages the atoms' charges, and gives any maximum of the density on a bond between two like atoms of a non-metal or metalloid to those atoms.", "Electrons between the atoms, as in an electride, count as an atom's unless the density has a maximum there."], "values": {"mean_charges_e": {"Mg": 1.58, "Pd": -1.38, "Ga": 0.56}, "charges_of_unlike_sites_e": {"Pd1": -1.58, "Pd2": -1.61, "Pd3": -1.05}, "mean_basin_volumes_Å3": {"Mg": 5.5, "Pd": 24.1, "Ga": 12.1}}, "structure": {"cell": {"a": 3.078, "c": 16.317}, "sites": [["Mg", "2g", 0, 0, 0.1019], ["Mg", "2g", 0, 0, 0.3043], ["Pd", "1c", 0.5, 0.5, 0], ["Pd", "2h", 0.5, 0.5, 0.2037], ["Pd", "2h", 0.5, 0.5, 0.4102], ["Ga", "1b", 0, 0, 0.5]], "relaxed_in": "r²SCAN", "starting_structure": "a calculated one from the Alexandria database"}, "ground_state": {"method": "r²SCAN", "program": "our DFT code", "energy_above_hull_meV_per_atom": 15, "magnetic_order": "none"}, "run_times": {"this_property": ["Our DFT code, r²SCAN single point with Bader charges (10 atoms, 576 k-points): 23 s on 4 vCPUs (AMD EPYC)."]}}